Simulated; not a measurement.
{"fragment": "H2", "formula": "H2", "covered_by": "CH3*, 12 in the cell, or 8.6 a nm²", "face": "Al₃Ta(110)", "about": "Part of a network of reactions for the thermal atomic layer deposition of Al3Ta on itself. The slab was cut from the crystal at rev-vdW-DF2's lattice (a = 3.846, c = 8.550 Å), and is 8.1 Å thick, with its lowest 57% of atoms held and Al outermost. In rev-vdW-DF2 it had the lowest surface energy of 23 endings of 9 low-index faces that aren't polar, each in its smallest cell, at chemical potentials midway between those of the film's equilibria with its two neighbouring solids. In rev-vdW-DF2's tests of this slab with Cl, CO and an adatom, a finer k-mesh than the energies' moved an energy of adsorption by up to 0.01 eV (0.7%), a wider cell (where the site was the same) by 0.01 eV (0.6%), and more held layers by 0.04 eV (2.3%), where the percentages are of those energies' mean size.", "method": "Plane-wave PAW DFT in our DFT code. rev-vdW-DF2 made the structures and vibrations, from starts that learned potentials proposed, and r²SCAN+rVV10, optB88-vdW and RPBE are single points on those structures. optB88-vdW is close kin to rev-vdW-DF2, so their agreement shows little. RPBE has no dispersion, so it binds large fragments too weakly, to the slab and to each other. A star marks what is adsorbed. Energies are electronic, with no zero-point energy unless they say so. PET-MAD ran with D3 dispersion. The slab is Al66Ta18, with its lowest 48 atoms held, in a cell of 1.40 nm² by 25 Å, with a dipole correction. Its k-mesh is 2×2 shifted for structures and 3×3 for energies, which are extrapolated from a Gaussian smearing of 0.2 eV. Each energy had a search for lower electronic states. rev-vdW-DF2's also tested for a magnet, and the other methods have spin only where it found one. In a bond or a structure the slab's atoms are marked (s) and the layer's (l), and z is from the slab's highest atom under the layer alone. Atoms count as bonded within 1.22 times the sum of their covalent radii plus 0.1 Å, and hollows of different stacking aren't told apart. Wavenumbers are with the slab held still, so by the reduced mass the stretch of a bond to one of its atoms is too low, by up to about half where that atom is much the lighter. The layer is held still too, so the stretch of a heavy atom's bond to one of its light atoms can be several times too low. The layer's copies are spectators, and whatever the equation names is added to them. Every structure has that same count, which stay whole on the slab but are arranged anew, and its energy is taken against the layer alone, as its own search arranged it, which needn't be the lowest way. What is added can squeeze the spectators into the rest of a small cell, which can cost more than on a wide face at this coverage. Only a metal atom that is added, bare or in a complex, may bond to spectators, and not if one of its ligands is their like. Any other bond to one counts as another species, and so as another step. Whether such a layer would form, or last at a process's temperature, isn't tested here.", "the_layer_alone_in_rev-vdW-DF2": {"copies_by_their_bonds": {"C to 1 Al": 9, "C to 1 Al and 1 Ta; H to 1 Ta": 3}}, "known_errors": ["Against 9 binding energies of H, O and small molecules on Ru, Rh and Ir, derived from measurements, the mean absolute error was 0.33 eV (29% of the mean size) in rev-vdW-DF2, 0.49 (43%) in r²SCAN+rVV10, 0.33 (29%) in optB88-vdW and 0.29 (25%) in RPBE. In rev-vdW-DF2, all of them were too strong. RPBE's error is mostly that of NH₃ and two alkanes, which it binds too weakly or not at all. In rev-vdW-DF2, 7 differences between them of over 0.2 eV (0.61 on average) were 25% off, and 100% had the right sign. So rev-vdW-DF2 missed our pass mark (0.2 eV and 25%, with differences under 50% off and 85% right in sign). Trends between faces are barely tested. No measured case had a halogen, a precursor or a large ligand, or was on Mo or a compound.", "That check is of clean faces. Among spectators only two values were checked, water's binding among O on Ru and CO's barrier to burning among O on Rh (with 0.44 of a layer, against the measured 0.5), and the mean absolute error was 0.18 eV (20% of the mean size) in rev-vdW-DF2, 0.33 (37%) in r²SCAN+rVV10, 0.18 (21%) in optB88-vdW and 0.27 (30%) in RPBE. These are too few for a pass.", "A lower arrangement may exist. A fragment that is no step's reactant has seldom had such a start.", "Of 161 random states and tops on covered faces, a search twice as long from another seed found one lower by over 0.1 eV for 29 (18%), by 1.12 eV at most, and only a higher one for 25. It found one for 1 of the 2 that had none.", "In 14 random cases with no spin in the narrower cells, VASP's r²SCAN+rVV10 gave the saddles' heights over their two ends within 0.008 eV of this program's on average (1.0% of their mean size), and 0.04 eV at worst."], "search": "The learned potential PET-MAD relaxed 56 starts, and then 32 changes to the lowest. The starts brought the free molecule down onto the layer or into a hole in it, or took its poses from the clean face, so a lower form may lie behind a barrier. Some were set aside, as one of the slab's atoms left its site (6 starts). Another learned potential relaxed the lowest again. DFT relaxed 5 of the proposed structures.", "reaction": "H2(g) → H2*", "its_energy_eV": {"covered": {"rev-vdW-DF2": -0.06, "r²SCAN+rVV10": -0.05, "optB88-vdW": -0.08, "RPBE": 0.01, "range": "0.09 eV, of values near zero (0.03 eV without RPBE)", "signs": "too near zero to tell"}, "clean": {"rev-vdW-DF2": -0.06, "r²SCAN+rVV10": -0.05, "optB88-vdW": -0.07, "RPBE": 0.01}}, "rise_from_the_clean_face_eV": {"rev-vdW-DF2": 0.0, "r²SCAN+rVV10": 0.01, "optB88-vdW": -0.01, "RPBE": 0.0, "range": "0.02 eV, of values near zero (0.02 eV without RPBE)", "signs": "too near zero to tell"}, "in_rev-vdW-DF2": {"bonded": "it lies clear of the slab", "bonded_on_the_clean_face": "no bond to the slab", "bonds_to_the_slab_Å": "none, and the nearest contact is 4.83 Å", "own_bonds_Å": {"H1–H2": 0.75}, "bader_charge_e": -0.0, "bader_charges_e": {"H1": -0.0, "H2": -0.0}, "work_function_eV": {"the_layer_alone": 4.65, "with_it": 4.64}, "wavenumbers_cm-1": "50 105 121 157 185 4279", "to_the_nearest_spectators_Å": ["H2–H(l) 2.59", "H1–H(l) 2.70", "H1–H(l) 2.76"], "structure_Å": "H1 0.00 0.00 4.30; H2 0.71 0.22 4.17; H(l) 1.41 1.81 2.24; H(l) 0.26 -2.08 2.60; H(l) -1.42 0.91 2.11"}, "run_times": ["a search for a fragment's layers with the learned potential PET-MAD (172 atoms): 5,309 s on 16 vCPUs (AMD EPYC).", "anneals by molecular dynamics, and relaxations with a learned potential, and not DFT (132 atoms): 122 s on one shared H100.", "relaxations with a learned potential, and not DFT, 2 runs (132 to 134 atoms): 1 to 2 s each on one shared H100.", "rev-vdW-DF2 relaxation of a slab in our DFT code, 9 runs (132 to 134 atoms): 119 to 563 s each on 16 vCPUs (AMD EPYC, Intel Xeon).", "rev-vdW-DF2 single point on a slab in our DFT code, with a search for lower electronic states, 3 runs (132 to 134 atoms): 26 to 385 s each on 16 vCPUs (AMD EPYC, Intel Xeon).", "a search for a fragment's poses with the learned potential PET-MAD (86 atoms): 102 s on 16 vCPUs (AMD EPYC).", "a search for a fragment's poses among spectators with the learned potential PET-MAD (134 atoms): 506 s on 16 vCPUs (AMD EPYC).", "r²SCAN+rVV10 single point on a slab in our DFT code, with a search for lower electronic states, 2 runs (132 to 134 atoms): 161 to 181 s each on 16 vCPUs (AMD EPYC).", "optB88-vdW single point on a slab in our DFT code, with a search for lower electronic states, 2 runs (132 to 134 atoms): 75 to 86 s each on 16 vCPUs (AMD EPYC, Intel Xeon).", "RPBE single point on a slab in our DFT code, with a search for lower electronic states, 2 runs (132 to 134 atoms): 69 to 79 s each on 16 vCPUs (AMD EPYC, Intel Xeon).", "rev-vdW-DF2 force constants of an adsorbate by finite differences in our DFT code (134 atoms): 213 s on 16 vCPUs (AMD EPYC)."]}